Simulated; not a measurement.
{"formula": "TiPdIn2", "space_group": "P4/mmm", "property": "optical response and colour of a metal", "method": {"name": "r²SCAN", "program": "dft", "known_error": "In our tests on 21 metals, its reflectance near 633 nm missed the measured one by 4 percentage points in the median, but by 19 to 28 in copper, TiN and AuAl₂, and in an earlier test by 38 in VN."}, "notes": ["The spectrum is that of independent particles, without local fields or spin–orbit coupling. The free electrons' damping isn't calculated, but taken as 0.1 eV. The transitions between bands are smeared by 0.1 eV, and their lifetimes, which would smooth peaks and dips, are left out.", "A reflectance is a flat surface's at normal incidence, and the colour is that of its mirror reflection in daylight. They and ε are means over polarisations. The film is free-standing and has that mean ε, and the sunlight is AM1.5G. The sphere is far smaller than the wavelength, and a value for a range is a mean over photon energy. The dip is the lowest clear local minimum from 390 to 750 nm, and its place is only rough.", "These are the figures of the magnetic order that is given, and can change much with that order. The plasma energy and colour can be far off if the moments are false.", "The lowest plasmon is taken as the first energy at which ε₁ rises through zero with an ε₂ under 2, or under 5 if that zero is sharp. The strongest peak of energy loss can lie far higher. Over 8 eV ε₁ often grazes zero, so the plasmon can be many eV wide, and another zero could have counted. Its energy hasn't been tested against measurement."], "caution": "The crystal's structure or ground state is in some doubt; see the notes after the results.", "structure": {"cell": {"a": 3.125, "c": 7.496}, "sites": [["Ti", "1a", 0, 0, 0], ["Pd", "1b", 0, 0, 0.5], ["In", "2h", 0.5, 0.5, 0.2661]], "relaxed_in": "r²SCAN", "starting_structure": "a calculated one from the Alexandria database"}, "values": {"unscreened_plasma_energy_of_free_electrons_eV": 3.79, "least_unscreened_plasma_energy_over_polarisations_eV": 3.55, "polarisation_of_plasmon_and_onset": "along c", "lowest_plasmon_eV": 13.83, "interband_onset_eV": null, "reflectance_percent": {"450 nm": 44, "550 nm": 44, "633 nm": 46, "650 nm": 47}, "permittivity_at_633_nm": {"ε1": 1.6, "ε2": 14}, "dip_in_reflectance": {"wavelength_nm": 560, "reflectance_percent": 44}, "interband_ε2": {"0.5 eV": 43, "0.75 eV": 42, "1 eV": 33, "1.25 eV": 29, "1.5 eV": 22, "2 eV": 14, "3 eV": 17, "5 eV": 8.3}, "colour_CIELAB": {"L*": 72, "a*": 1, "b*": 0, "C*": 1}, "sunlight_absorbed_by_an_opaque_piece_percent": 46, "daylight_through_a_10_nm_film_percent": 31, "width_of_hyperbolic_range_eV": 0.0, "absorption_of_a_small_sphere_in_water_um2_per_um3": {"400 to 700 nm": 14, "700 to 1350 nm": 5.9}, "mean_interband_ε2_from_800_to_2500_nm": 34}, "ground_state": {"method": "r²SCAN", "program": "dft", "energy_above_hull_meV_per_atom": 36, "magnetic_order": "antiferromagnetic"}, "notes_on_the_results": {"notes": ["The free electrons' plasma energy is 3.79 eV (3.6 across c and 4.2 along c). The plasmon is given for light polarised along c, where the crystal conducts best. That polarisation's ε₁ first rises through zero at 1.86 eV, but with an ε₂ of 12 that is too damped to count as a plasmon. The lowest zero that is sharp, or has little loss, is the plasmon at 13.83 eV.", "Up to 8 eV, the mean ε₂ of the transitions between bands has a local peak of 19 at 3.2 eV. For light polarised along c, the ε₂ of the transitions between bands is already over 1 at 0.3 eV, the lowest energy that is looked at, so no onset is given. A clear window, in which it stays under 1 just above the plasmon, is looked for only where the plasmon lies under 5 eV.", "At 633 nm, depending on the polarisation, it reflects 48% across c and 42% along c, a contrast of 6 points.", "The absorption of a small sphere of it in water has no strong, clear peak between 0.5 and 5 eV, but rises to 63 μm² per μm³ by 5 eV. The sphere's plasmon needs ε₁ near −3.5 and a small ε₂.", "From 0.52 eV to 1.36 eV, ε₁ is negative for one polarisation and positive for another, and that is the widest of several such stretches. But to count as hyperbolic it has to be larger in size than ε₂ in both, and no such range is 0.05 eV wide. Within that stretch it comes nearest at 1.20 eV, where ε is 5.0 + 31i across c and −12 + 27i along c.", "The remaining notes are on the crystal's structure and ground state.", "Only some starts reach its moments, and DFT often gives such a metal moments that the real one lacks, so this one's may not be real."]}, "run_times": {"this_property": ["r²SCAN single point with independent-particle optics (8 atoms, 1,728 k-points, 122 bands, k·p interpolation between the k-points, spin-polarised): 90 s on 16 vCPUs (AMD EPYC)."]}}